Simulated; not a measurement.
{"formula": "C10H11N3O2", "space_group": "P-1", "property": "spin–orbit splittings at the band edges", "method": {"name": "r²SCAN with spin–orbit coupling", "program": "dft", "known_error": "In our tests on 11 semiconductors with no atom heavier than tellurium, r²SCAN's split-off energies were typically 5% under the measured ones (in Carrier and Wei, arXiv:cond-mat/0403409), while its gaps are usually too narrow, and its spin splittings have had only one test against measurement (Sakano et al., arXiv:1205.3005)."}, "notes": ["The bands, and so the gap, were made self-consistent with spin–orbit coupling, with no atom moved.", "The crystal has an inversion, which with time reversal keeps every level twofold, so no band's spins are split.", "Coordinates of k are in the reciprocal axes of the conventional cell."], "caution": "The crystal's structure or ground state is in some doubt; see the notes after the results.", "structure": {"cell": {"a": 7.321, "b": 7.83, "c": 8.922, "alpha": 109.65, "beta": 94.86, "gamma": 90.68}, "sites": [["C", "2i", -0.0075, 0.1988, 0.4276], ["C", "2i", 0.0815, 0.1749, 0.2875], ["C", "2i", 0.1047, 0.3226, 0.2324], ["C", "2i", 0.1443, 0.007, 0.2023], ["C", "2i", 0.1846, 0.3, 0.0944], ["C", "2i", 0.2256, 0.9832, 0.0616], ["C", "2i", 0.2462, 0.129, 0.0006], ["C", "2i", 0.3318, 0.2579, 0.7978], ["C", "2i", 0.4153, 0.1874, 0.6398], ["C", "2i", 0.4509, 0.3383, 0.5733], ["H", "2i", 0.0588, 0.4552, 0.2998], ["H", "2i", 0.1291, 0.8924, 0.2429], ["H", "2i", 0.2005, 0.4146, 0.0543], ["H", "2i", 0.1954, 0.3088, 0.7808], ["H", "2i", 0.3237, 0.0798, 0.5556], ["H", "2i", 0.3263, 0.4104, 0.5623], ["H", "2i", 0.3527, -0.0143, 0.7991], ["H", "2i", 0.4166, 0.3712, 0.8821], ["H", "2i", 0.447, 0.562, 0.3479], ["H", "2i", 0.4551, 0.8746, 0.3422], ["H", "2i", 0.4981, 0.7145, 0.5444], ["O", "2i", 0.2616, 0.6854, 0.0392], ["O", "2i", 0.347, 0.7722, 0.8488], ["N", "2i", 0.0813, 0.7786, 0.4577], ["N", "2i", 0.2814, 0.8039, 0.9791], ["N", "2i", 0.3172, 0.112, 0.8636]], "relaxed_in": "r²SCAN+rVV10", "starting_structure": "a measured one from the Crystallography Open Database"}, "values": {"r²SCAN_gap_without_the_coupling_eV": 1.83, "r²SCAN_gap_with_the_coupling_eV": 1.83, "valence_top_at": "zone-boundary point k = (0.5, 0, 0)", "conduction_bottom_at": "zone-boundary point k = (0, 0, 0.5)", "valence_spin_splitting_meV": 0, "valence_spin_splitting_coefficient_α_eV_Å": 0, "conduction_spin_splitting_meV": 0, "conduction_spin_splitting_coefficient_α_eV_Å": 0}, "ground_state": {"method": "r²SCAN+rVV10", "program": "dft", "energy_above_hull_meV_per_atom": 319, "magnetic_order": "none"}, "notes_on_the_results": {"notes": ["Without the coupling, neither edge is a threefold level that lies clear of the other bands, so no split-off energy is given.", "The remaining notes are on the crystal's structure and ground state.", "Its volume ends 9% smaller than in the measured structure from which it began. The calculation leaves out thermal and zero-point expansion.", "In our tests on crystals of molecules, so narrow a gap in r²SCAN+rVV10 was typically 25 to 40% narrower than HSE06's, which may itself be too narrow."]}, "run_times": {"this_property": ["r²SCAN single point, 2 runs (52 atoms): 5 s (24 k-points) and 14 s (96 k-points) on 16 vCPUs (AMD EPYC).", "r²SCAN single point with band energies, 2 runs (52 atoms, 24 k-points): 11 s (bands at 44 k-points) and 16 s (bands at 107 k-points) on 16 vCPUs (AMD EPYC).", "r²SCAN+SOC single point with band energies (52 atoms, 24 k-points, with a search for the band edges over many further k-points): 19 s on 16 vCPUs (AMD EPYC).", "Together these used 17 vCPU-minutes."]}}